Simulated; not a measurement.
{"formula": "Mg(BH4)2", "space_group": "P4_2nm", "property": "Seebeck coefficient against doping and temperature", "of": {"carriers": "electrons"}, "method": {"name": "Boltzmann equation at a constant relaxation time, on HSE06's bands with spin–orbit coupling, as our own script fitted them to its levels and r²SCAN's", "program": "The DFT code and BoltzTraP2 26.3.1", "known_error": "In our only tests with gaps over 1 eV in r²SCAN, on three oxides and TiCoSb, whose gaps reach 2.2 eV, it fell short of all 14 measured coefficients, typically by a third."}, "notes": ["BoltzTraP2 interpolated the bands from 127 k-points that symmetry leaves distinct, and misses further points near the edges by about 1 meV.", "Each mass is that of one parabolic band with as many electrons and the same conductivity or Seebeck coefficient.", "The values without an axis are for grains of all orientations side by side.", "While one sign of carrier conducts, the coefficient depends on how the relaxation time changes with energy, and not on its length. The second set of values has scattering in proportion to the density of states, which in doped crystals missed measurements by more, nearly always falling short, and sometimes had the wrong sign.", "The highest power factor is sought among the dopings of 10¹⁷ to 10²¹ per cm³ that give the coefficient the carriers' own sign, and leave the Fermi level within 0.5 eV of the gap.", "Doping only moves the Fermi level in the static crystal's bands, which is crude at 10²¹ per cm³. Phonon drag and polarons are left out, and whether the crystal can be so doped or so heated isn't calculated.", "The remaining notes are on the crystal's structure and ground state.", "The gap in r²SCAN is typically 20 to 30% too narrow, by our tests."], "caution": "Some of these results are doubtful; see the notes after them.", "values": {"net_doping_per_cm3": [1e+18, 1e+19, 1e+20, 1e+21], "seebeck_coefficient_microvolt_per_K": {"300 K": [-431, -238, -83, null], "600 K": [-521, -325, -146, null], "900 K": [-576, -378, -191, null]}, "seebeck_coefficient_with_scattering_by_density_of_states_microvolt_per_K": {"300 K": [-381, -193, -55, null], "600 K": [-472, -277, -106, null], "900 K": [-524, -328, -145, null]}, "seebeck_coefficient_by_axis_microvolt_per_K": {"a": {"300 K": [-430, -237, -81, null], "600 K": [-519, -323, -143, null], "900 K": [-573, -376, -188, null]}, "c": {"300 K": [-433, -240, -85, null], "600 K": [-525, -328, -149, null], "900 K": [-580, -383, -196, null]}}, "conductivity_over_relaxation_time_1e18_per_ohm_m_s": {"300 K": [0.045, 0.45, 4.4, null], "600 K": [0.044, 0.44, 4.3, null], "900 K": [0.043, 0.43, 4.2, null]}, "conductivity_over_relaxation_time_by_axis_1e18_per_ohm_m_s": {"a": {"300 K": [0.043, 0.42, 4.1, null], "600 K": [0.041, 0.41, 3.9, null], "900 K": [0.039, 0.39, 3.8, null]}, "c": {"300 K": [0.05, 0.5, 5.0, null], "600 K": [0.05, 0.5, 5.0, null], "900 K": [0.05, 0.5, 4.9, null]}}, "fermi_level_above_the_conduction_band_bottom_eV": {"300 K": [-0.06, 0.0, 0.12, null], "600 K": [-0.18, -0.06, 0.1, null], "900 K": [-0.32, -0.14, 0.07, null]}, "conductivity_mass_in_electron_masses": {"300 K": [0.62, 0.62, 0.64, null], "600 K": [0.64, 0.64, 0.66, null], "900 K": [0.66, 0.66, 0.67, null]}, "seebeck_mass_in_electron_masses": {"300 K": [0.61, 0.61, 0.62, null], "600 K": [0.62, 0.62, 0.63, null], "900 K": [0.63, 0.63, 0.64, null]}, "highest_power_factor_over_relaxation_time_1e10_W_per_m_K2_s": {"300 K": 3.3, "600 K": 9.1, "900 K": 17}, "doping_at_that_power_factor_per_cm3": {"300 K": 4e+19, "600 K": 1e+20, "900 K": 2e+20}, "seebeck_coefficient_at_that_power_factor_microvolt_per_K": {"300 K": -130, "600 K": -130, "900 K": -130}, "gap_of_these_bands_eV": 6.7}, "structure": {"cell": {"a": 5.79, "c": 5.61}, "sites": [["Mg", "2a", 0, 0, 0], ["B", "4c", 0.2358, 0.2358, 0.2617], ["H", "4c", 0.2253, 0.2253, 0.4759], ["H", "4c", 0.3751, 0.3751, 0.185], ["H", "8d", 0.0476, 0.2986, 0.1888]], "relaxed_in": "r²SCAN", "starting_structure": "a calculated one from the Materials Project"}, "ground_state": {"method": "r²SCAN", "program": "dft", "energy_above_hull_meV_per_atom": 31, "magnetic_order": "none"}, "notes_on_the_results": {"notes": ["The bands are r²SCAN's, corrected by a fit to HSE06's own levels at 57 k-points. Near the edges the fit misses a point that is left out of it by about 1 meV, on average.", "The bands have a gap of 6.70 eV, against a gap of 5.86 eV in r²SCAN with spin–orbit coupling.", "Within 0.3 eV of their bottom, the conduction bands have minima at Γ (one valley).", "A null Seebeck coefficient at one doping is where the Fermi level would lie over 0.5 eV beyond the gap, which wasn't calculated.", "The remaining notes are on the crystal's structure and ground state.", "The crystal lies 31 meV per atom above another structure of this formula, one from the Materials Project in space group I-4m2."]}, "run_times": {"this_property": ["r²SCAN+SOC single point with band energies, 4 runs (22 atoms, 48 k-points): from 6 s (bands at 9 k-points) to 18 s (bands at 109 k-points) on 16 vCPUs (AMD EPYC), summing to 39 s.", "Gaussian-process model of a hybrid's correction to the bands, 3 runs: 2 to 3 s each on 4 vCPUs (Intel Xeon), summing to 7 s.", "HSE06+SOC single point with band energies, 2 runs (22 atoms, 36 k-points, light settings): 51 s (bands at 20 k-points) and 2.4 min (bands at 28 k-points) on 16 vCPUs.", "BoltzTraP2, band interpolation and Boltzmann transport (22 atoms, 24 bands, 127 irreducible k-points): 8 s on 4 vCPUs (Intel Xeon).", "BoltzTraP2, band interpolation and search for valleys (22 atoms, 24 bands, 127 irreducible k-points): 2 s on 4 vCPUs (Intel Xeon).", "Together these used 64 vCPU-minutes."]}}